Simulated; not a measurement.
{"formula": "C7H10N2O", "space_group": "Pca2_1", "property": "electric field gradients and quadrupole couplings", "method": {"name": "r²SCAN+rVV10", "program": "dft", "known_error": "In our tests on 74 crystals, 83 quadrupole couplings of various elements lay typically 10% from the measured ones, and within 25% four times in five, though small ones can be far off."}, "notes": ["The gradients are for atoms at rest. Vzz is the tensor's principal value of largest size. A coupling is the size of eQVzz/h, for the isotope's tabulated quadrupole moment Q (Stone, IAEA, INDC(NDS)-0833, 2021). A site's number counts its element's sites in the structure's order.", "Our tests had no ²H, and no ¹⁴N in a molecule. Where water or a CH₃, NH₃ or NH₄ group turns, a measured coupling is an average, and can be far smaller.", "The remaining notes are on the crystal's structure and ground state.", "In a crystal of molecules, the gap in r²SCAN+rVV10 was typically 35 to 45% narrower than by G₀W₀ in our tests."], "caution": "Some of these results are doubtful; see the notes after them.", "structure": {"cell": {"a": 8.688, "b": 8.95, "c": 8.445}, "sites": [["C", "4a", -0.0024, 0.114, 0], ["C", "4a", 0.0591, 0.5679, 0.0982], ["C", "4a", 0.0865, 0.0354, 0.8933], ["C", "4a", 0.1283, 0.3346, 0.9565], ["C", "4a", 0.1447, 0.7102, 0.1408], ["C", "4a", 0.2045, 0.1129, 0.8156], ["C", "4a", 0.2257, 0.2622, 0.8461], ["H", "4a", 0.0544, 0.4037, 0.5492], ["H", "4a", 0.0375, 0.5029, 0.2056], ["H", "4a", 0.0953, 0.9409, 0.5632], ["H", "4a", 0.0649, 0.9184, 0.87], ["H", "4a", 0.0676, 0.7838, 0.2066], ["H", "4a", 0.1315, 0.6859, 0.6643], ["H", "4a", 0.1786, 0.7675, 0.0317], ["H", "4a", 0.206, 0.5419, 0.9037], ["H", "4a", 0.1845, 0.3252, 0.2874], ["H", "4a", 0.221, 0.0562, 0.2317], ["O", "4a", 0.2228, 0.6823, 0.735], ["N", "4a", 0.016, 0.2599, 0.0328], ["N", "4a", 0.1511, 0.4811, 0.9889]], "relaxed_in": "r²SCAN+rVV10", "starting_structure": "a measured one from the Crystallography Open Database"}, "values": {"sites": {"C1": {"Vzz_1e21_V_per_m2": 2.98, "asymmetry": 0.73}, "C2": {"Vzz_1e21_V_per_m2": 2.71, "asymmetry": 0.02}, "C3": {"Vzz_1e21_V_per_m2": 1.99, "asymmetry": 0.13}, "C4": {"Vzz_1e21_V_per_m2": 2.46, "asymmetry": 0.72}, "C5": {"Vzz_1e21_V_per_m2": 3.63, "asymmetry": 0.31}, "C6": {"Vzz_1e21_V_per_m2": 3.72, "asymmetry": 0.12}, "C7": {"Vzz_1e21_V_per_m2": 1.87, "asymmetry": 0.52}, "H1": {"Vzz_1e21_V_per_m2": 2.62, "asymmetry": 0.06, "isotope": "2H", "quadrupole_coupling_size_MHz": 0.181, "highest_NQR_line_MHz": 0.139}, "H2": {"Vzz_1e21_V_per_m2": 2.72, "asymmetry": 0.06, "isotope": "2H", "quadrupole_coupling_size_MHz": 0.188, "highest_NQR_line_MHz": 0.144}, "H3": {"Vzz_1e21_V_per_m2": 2.82, "asymmetry": 0.08, "isotope": "2H", "quadrupole_coupling_size_MHz": 0.195, "highest_NQR_line_MHz": 0.15}, "H4": {"Vzz_1e21_V_per_m2": 2.91, "asymmetry": 0.07, "isotope": "2H", "quadrupole_coupling_size_MHz": 0.201, "highest_NQR_line_MHz": 0.154}, "H5": {"Vzz_1e21_V_per_m2": 2.7, "asymmetry": 0.06, "isotope": "2H", "quadrupole_coupling_size_MHz": 0.187, "highest_NQR_line_MHz": 0.143}, "H6": {"Vzz_1e21_V_per_m2": 2.82, "asymmetry": 0.19, "isotope": "2H", "quadrupole_coupling_size_MHz": 0.195, "highest_NQR_line_MHz": 0.156}, "H7": {"Vzz_1e21_V_per_m2": 2.62, "asymmetry": 0.08, "isotope": "2H", "quadrupole_coupling_size_MHz": 0.181, "highest_NQR_line_MHz": 0.139}, "H8": {"Vzz_1e21_V_per_m2": 3.07, "asymmetry": 0.23, "isotope": "2H", "quadrupole_coupling_size_MHz": 0.212, "highest_NQR_line_MHz": 0.171}, "H9": {"Vzz_1e21_V_per_m2": 2.91, "asymmetry": 0.08, "isotope": "2H", "quadrupole_coupling_size_MHz": 0.201, "highest_NQR_line_MHz": 0.155}, "H10": {"Vzz_1e21_V_per_m2": 2.83, "asymmetry": 0.04, "isotope": "2H", "quadrupole_coupling_size_MHz": 0.196, "highest_NQR_line_MHz": 0.149}, "O": {"Vzz_1e21_V_per_m2": 15.6, "asymmetry": 0.98, "isotope": "17O", "quadrupole_coupling_size_MHz": 9.63, "highest_NQR_line_MHz": 2.56}, "N1": {"Vzz_1e21_V_per_m2": -7.24, "asymmetry": 0.23, "Vzz_axis": "at 58° to its shortest bond (to C)", "isotope": "14N", "quadrupole_coupling_size_MHz": 3.58, "highest_NQR_line_MHz": 2.89}, "N2": {"Vzz_1e21_V_per_m2": -8.74, "asymmetry": 0.31, "Vzz_axis": "at 82° to the line to its nearest atom, an H", "isotope": "14N", "quadrupole_coupling_size_MHz": 4.32, "highest_NQR_line_MHz": 3.58}}}, "ground_state": {"method": "r²SCAN+rVV10", "program": "dft", "energy_above_hull_meV_per_atom": 163, "magnetic_order": "none"}, "notes_on_the_results": {"notes": ["By Löwdin's projections, N1's p orbital along the axis of Vzz holds 1.55 electrons, and the two across it 1.21 each on average; N2's p orbital along the axis of Vzz holds 1.65 electrons, and the two across it 1.22 each on average. These counts move charge from anions to cations, so they compare only between sites with like neighbours, and to about 0.03 electron. In our tests such counts followed large changes of a gradient, but not always those of about 10%.", "Where the asymmetry is near 1, Vzz's sign and axis say little."]}, "run_times": {"this_property": ["r²SCAN+rVV10 single point with electric field gradients (80 atoms, 54 k-points): 54 s on 16 vCPUs (Intel Xeon).", "r²SCAN+rVV10 single point (80 atoms, 54 k-points): 62 s on 16 vCPUs (Intel Xeon).", "Together these used 31 vCPU-minutes."]}}